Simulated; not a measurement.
{"formula": "Sr2SnS3F2", "space_group": "Pnma", "property": "relaxed structure and ground state", "method": {"name": "OFR2", "program": "VASP 6.6.1", "in_general": "The crystal is relaxed with density functional theory in VASP, a plane-wave PAW code, using OFR2, a meta-GGA functional that takes the density's Laplacian in place of the orbitals' kinetic energy, with spin. DFT starts from a learned potential's guess (PET-MAD or PET-OMat) where that lies near the starting structure, and from the starting structure too where the guess goes far. A few collinear magnetic orders are tried wherever a moment survives, and the relaxation keeps the starting symmetry unless such an order lowers it. All this is at 0 K, for perfectly ordered crystals, without zero-point energy, spin–orbit coupling, a Hubbard U or long-range dispersion forces. VASP gives the energies, forces and stresses, and our own optimiser moves the atoms and the cell, with the stress corrected for the finite cutoff. In our tests 14 of 17 magnets with up to four atoms gave a result, for 4 to 38 core-hours each, and most larger ones hadn't after three hours on 16 CPUs. Its stress missed its energy's slope by enough to move the volumes of elemental H, Mn and Fe by 4 to 5%, and its forces on Zr were noisy by up to 0.08 eV/Å. Two elements that it doesn't take here converged in it to energies that seem too low by over 0.1 eV per atom, and a compound could do the same.", "caveats": ["In our tests this functional took one or more elements, which it isn't run on, to energies that seem too low by over 0.1 eV per atom. A compound could do the same."]}, "values": {"volume_Å3_per_atom": 20.46, "density_g_per_cm3": 4.34, "formation_energy_eV_per_atom": -2.245, "band_gap_eV": 2.18, "least_direct_gap_eV": 2.18, "magnetic_order": "none"}, "structure": {"cell": {"a": 5.909, "b": 18.779, "c": 5.901}, "sites": [["Sr", "8d", 0.2463, 0.0735, -0.003], ["Sn", "4c", 0.344, 0.25, 0.5721], ["S", "4c", 0.2557, 0.25, -0.0179], ["S", "8d", 0.2576, 0.6316, -0.0119], ["F", "8d", 0.0008, 0.4995, 0.2528]], "relaxed_in": "OFR2", "starting_structure": "a measured one from the Crystallography Open Database", "before_relaxation": {"space_group": "Pnma", "cell": {"a": 5.936, "b": 18.842, "c": 5.949}, "sites": [["Sr", "8d", 0.247, 0.0736, 0.002], ["Sn", "4c", 0.335, 0.25, 0.553], ["S", "4c", 0.245, 0.25, 0.001], ["S", "8d", 0.246, 0.6338, 0.006], ["F", "8d", 0.027, 0.503, 0.232]]}}, "measured": ["Measured at an unlisted temperature: a = 5.936 Å, b = 18.842 Å and c = 5.949 Å (Inorganic Chemistry 45, 917, 2006; COD 4343867). The relaxed volume is 1.6% smaller. In the measured cell, the relaxed fractional coordinates put every atom within 0.21 Å of its measured place."], "notes_on_the_results": {"notes": ["Relaxed Sr₂SnS₃F₂: space group Pnma, 32 atoms in the primitive cell, 20.46 Å³ per atom, 4.34 g/cm³", "Neighbours: Sr has 4 F (3 at 2.50 and 1 at 2.51 Å) and 5 S at 3.10 to 3.32 Å [1 more S at 3.85 Å]. Sn has 4 S (2 at 2.36, 1 at 2.45 and 1 at 2.47 Å) [SnS₄, with angles of 99, 103, 110 and 141°]. S1 has 2 Sn at 2.45 and 2.47 Å (95° apart) and 2 Sr at 3.32 Å. S2 has 1 Sn at 2.36 Å and 4 Sr at 3.10 to 3.19 Å. F has 4 Sr (3 at 2.50 and 1 at 2.51 Å). The shortest Sn–Sn distance is 3.62 Å.", "DFT ends in this structure both from the starting structure and from a learned potential's guess.", "Formation energy: −2.245 eV per atom, from fcc Sr (space group Fm-3m), grey Sn (space group Fd-3m), orthorhombic S₈ (space group Fddd) and F₂ molecules.", "Magnetism: no moments survive from a start with parallel spins.", "Band gap (OFR2): 2.18 eV, direct, at Γ."]}, "run_times": {"this_calculation": ["The learned potential PET-MAD, first guess at the structure, which DFT may not use (32 atoms): 13 s on 4 vCPUs (Intel Xeon).", "VASP, OFR2 single point, 3 runs (32 atoms): from 17 min (9 k-points, spin-polarised, light settings) to 24 min (32 k-points) on 16 vCPUs (AMD EPYC), summing to 60 min.", "The learned potential PET-OMat, finite-difference Hessian to precondition DFT's relaxation, 2 runs (32 atoms): 12 to 13 s each on 4 vCPUs (AMD EPYC).", "VASP, OFR2 relaxation, with its SCF unconverged (32 atoms, 9 k-points): 30 min on 16 vCPUs (AMD EPYC).", "VASP, check of an input that wasn't run, unfinished: 2 s on 16 vCPUs (AMD EPYC).", "VASP, OFR2 relaxation, 2 runs (32 atoms, 9 k-points): 61 min (10 steps) and 1.7 h (3 steps) on 16 vCPUs (AMD EPYC).", "VASP, OFR2 single point with band energies (32 atoms, 16 k-points, bands at 52 k-points): 39 min on 16 vCPUs (AMD EPYC).", "Together these used 78 vCPU-hours."]}}